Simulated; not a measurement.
{"formula": "Ba6Ag2AuO", "space_group": "P2_1/c", "property": "plasma frequency and Fermi velocity", "method": {"name": "r²SCAN", "program": "The DFT code and BoltzTraP2 26.3.1", "known_error": "In our tests on 28 metals, its plasma frequencies missed the measured ones by 13% in the median and were mostly too high, most of all in the magnets Fe and FeSn, at 1.7 and 2.6 times the measured."}, "notes": ["BoltzTraP2 interpolated the bands from 588 irreducible k-points. The sums over the Fermi surface are at 300 K, without spin–orbit coupling. The plasma frequency is Drude's, unscreened. All electrons are taken to have one mean free path λ, which isn't calculated. Correlations that make electrons heavier are left out."], "structure": {"cell": {"a": 7.804, "b": 8.502, "c": 13.665, "beta": 124}, "sites": [["Ba", "4e", 0.1417, 0.1683, 0.4418], ["Ba", "4e", 0.2828, 0.7011, 0.4424], ["Ba", "4e", 0.3875, 0.0289, 0.2712], ["Ag", "4e", 0.2062, 0.1003, 0.749], ["Au", "2a", 0, 0, 0], ["O", "2d", 0.5, 0, 0.5]], "relaxed_in": "r²SCAN", "starting_structure": "a calculated one from the Alexandria database"}, "values": {"plasma_frequency_eV": 1.71, "rms_fermi_velocity_1e5_m_per_s": 2.63, "resistivity_times_mean_free_path_1e-16_ohm_m2": 47.1, "lowest_plasma_frequency_eV": 1.46, "highest_plasma_frequency_eV": 1.89, "resistivity_times_mean_free_path_along_best_axis_1e-16_ohm_m2": 39.4, "resistivity_times_mean_free_path_along_worst_axis_1e-16_ohm_m2": 60.6}, "ground_state": {"method": "r²SCAN", "program": "dft", "energy_above_hull_meV_per_atom": 61, "magnetic_order": "none"}, "notes_on_the_results": {"notes": ["The plasma frequency is 1.89 eV at 15° from [10−1], 1.75 along b and 1.46 at 20° from [101], with a root mean square of 1.71. On their own k-mesh, these sums have 0.61 states per eV and atom at the Fermi level.", "The resistivity times λ is 39.4 × 10⁻¹⁶ Ω m² at 11° from [10−1], 45.8 along b and 60.6 at 25° from [101], with a harmonic mean of 47.1."]}, "run_times": {"this_property": ["r²SCAN single point with band energies, 7 runs (20 atoms, 72 k-points): from 33 s (bands at 33 k-points) to 2.5 min (bands at 320 k-points) on 16 vCPUs (Intel Xeon), summing to 12 min.", "BoltzTraP2, band interpolation and Boltzmann transport, 4 runs (20 atoms, 10 bands): from 2 s (33 irreducible k-points) to 3 s (588 irreducible k-points) on 4 vCPUs (AMD EPYC), summing to 9 s.", "Together these used 3.1 vCPU-hours."]}}